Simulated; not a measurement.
{"formula": "Eu(TeO3)Cl", "space_group": "Pnma", "property": "magnetic ground state among collinear orders", "method": {"name": "r²SCAN", "program": "dft", "known_error": "On compounds whose moments are Eu's in our tests, it told rightly whether a magnet has a net moment or is an antiferromagnet in 40 of 65, gave a net moment to 25 of the 51 antiferromagnets, and gave moments to all 6 that have no magnetic order. Its competing phases and elements may have used any of our builds. Put on one zero, their energies agreed within 0.13 meV per atom in nine of ten, but about one magnetic run in fifty ended in another state."}, "notes": ["The moments are spins alone, and a site's is that within a sphere whose radius is about 0.4 of its atom's shortest bond.", "A label such as O1 counts that element's sites, in the structure's order.", "The values with spin–orbit coupling rest on a further run, with no atom moved and the spins started along c. All the others leave it out.", "r²SCAN puts Eu's filled 4f levels too high, which narrows the gap of a compound of divalent Eu or closes it, and its volume can be 5% too small. It also binds trivalent Eu too weakly, by about 0.6 eV for each Eu atom beyond its usual error, in our test against measurement.", "Beside the open 4f shell of trivalent Ce, Eu or Yb, the gap in r²SCAN usually opens at the 4f levels, and was 4 to 8 times too narrow in our tests on five oxides."], "caution": "Some of these results are doubtful; see the notes after them.", "structure": {"cell": {"a": 7.424, "b": 7.143, "c": 9.216}, "sites": [["Eu", "4c", 0.0992, 0.25, 0.0389], ["Te", "4c", 0.1873, 0.25, 0.6316], ["Cl", "4c", 0.4414, 0.25, 0.184], ["O", "4c", 0.2451, 0.25, 0.8272], ["O", "8d", 0.1463, 0.5688, 0.0679]], "relaxed_in": "r²SCAN", "starting_structure": "a guess, made by putting other elements into another crystal's structure, and relaxing or resizing it with learned potentials"}, "values": {"magnetic_order": "ferromagnetic", "kind_of_order_is_decided_in_this_method": false, "net_moment_μB_per_formula_unit": 6.0, "magnetisation_T": 0.57, "site_moments_μB": {"Eu": 5.93, "Cl": -0.03, "O1": -0.04, "O2": -0.03}, "with_spin_orbit": {"sizes_of_spin_moments_μB": {"Eu": 5.9}, "net_spin_moment_μB_per_formula_unit": 5.98}, "without_it_on_the_same_k_points": {"sizes_of_spin_moments_μB": {"Eu": 5.93}, "net_spin_moment_μB_per_formula_unit": 6.0}, "list_of_orders_from_another_structure_or_filling": [{"order": "spins opposed in half of the Eu–Eu pairs at 3.95 Å, none at 5.38 Å and none at 6.54 Å", "energy_meV_per_magnetic_atom": -54}, {"order": "spins opposed in half of the Eu–Eu pairs at 3.95 Å, none at 5.38 Å and all at 6.54 Å", "energy_meV_per_magnetic_atom": -54}, {"order": "spins opposed in half of the Eu–Eu pairs at 3.95 Å, half at 5.38 Å and half at 6.54 Å", "energy_meV_per_magnetic_atom": -54}, {"order": "spins opposed in half of the Eu–Eu pairs at 3.95 Å, all at 5.38 Å and none at 6.54 Å", "energy_meV_per_magnetic_atom": -54}, {"order": "parallel spins", "energy_meV_per_magnetic_atom": 0}]}, "ground_state": {"method": "r²SCAN", "program": "dft", "energy_above_hull_meV_per_atom": 0}, "notes_on_the_results": {"notes": ["By their coarse meshes of k-points, the list's energies can be several meV off.", "Its Eu has a moment of about 6 μB, which marks it as trivalent, or nearly so. The real trivalent ion has no moment in its ground state, since its orbital moment, which is left out here, cancels its spin. r²SCAN also puts its one empty majority-spin 4f level at or just above the Fermi level, which closes any real gap or makes it far too narrow.", "The magnetic order is undecided, since an order that lay near or below parallel spins in rougher runs has no final run on this structure. The values are for the lowest that has one. The pairs that Cl bridges at over 140° are Eu–Cl–Eu at 5.38 Å (142°).", "This is the lowest state found from 14 collinear starts. The list's distances and energies, per Eu, are from rougher runs with fewer k-points, on the structure to which parallel spins first relaxed. With the two compared states relaxed and with the full k-points, the best other state (spins opposed in half of the pairs at 3.95 Å, half at 5.38 Å and half at 6.54 Å) lies 1.7 meV per Eu higher. The list leaves out further states, from −53 up.", "Parallel spins gain 78 meV per Eu by a distortion that changes the crystal's symmetry, to which an opposed order led. Much of that gain may come from another filling of the f orbitals, and not from the atoms' moves.", "A distortion to a lower symmetry strains the crystal by up to 0.5% and shifts atoms by up to 0.04 Å, which is averaged out in the structure that is given.", "Another order, which lay 16.1 meV per Eu below parallel spins in the rougher runs, has no final run on this state's structure. So their lead may be smaller.", "The list is from before parallel spins gained 78 meV per Eu, so its differences hold much of that gain, and aren't couplings of the spins."]}}